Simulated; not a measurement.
{"formula": "Sc2Mo", "space_group": "C2/m", "property": "plasma frequency and Fermi velocity", "method": {"name": "r²SCAN", "program": "The DFT code and BoltzTraP2 26.3.1", "known_error": "In our tests on 28 metals, its plasma frequencies missed the measured ones by 13% in the median and were mostly too high, most of all in the magnets Fe and FeSn, at 1.7 and 2.6 times the measured."}, "notes": ["BoltzTraP2 interpolated the bands from 468 irreducible k-points. The sums over the Fermi surface are at 300 K, without spin–orbit coupling. The plasma frequency is Drude's, unscreened. All electrons are taken to have one mean free path λ, which isn't calculated. Correlations that make electrons heavier are left out.", "These are the figures of the magnetic order that is given, and can change much with that order.", "The remaining notes are on the crystal's structure and ground state.", "r²SCAN can give a metal moments that are too large, or that the real one lacks, and can choose the wrong order."], "caution": "The crystal's structure or ground state is in some doubt; see the notes after the results.", "structure": {"cell": {"a": 10.902, "b": 3.335, "c": 7.426, "beta": 110.28}, "sites": [["Sc", "4i", 0.012, 0, 0.2137], ["Sc", "4i", 0.3294, 0, 0.3836], ["Mo", "4i", 0.3135, 0, 0.9424]], "relaxed_in": "r²SCAN", "starting_structure": "a calculated one from the Alexandria database"}, "values": {"plasma_frequency_eV": 2.88, "rms_fermi_velocity_1e5_m_per_s": 2.85, "resistivity_times_mean_free_path_1e-16_ohm_m2": 18.9, "lowest_plasma_frequency_eV": 1.94, "highest_plasma_frequency_eV": 3.76, "resistivity_times_mean_free_path_along_best_axis_1e-16_ohm_m2": 12.4, "resistivity_times_mean_free_path_along_worst_axis_1e-16_ohm_m2": 32.7, "spin_polarisation_of_current_percent": 6}, "ground_state": {"method": "r²SCAN", "program": "dft", "energy_above_hull_meV_per_atom": 56, "magnetic_order": "ferromagnetic", "kind_of_order_is_decided_in_this_method": false}, "notes_on_the_results": {"notes": ["The plasma frequency is 3.76 eV along b, 2.65 at 4° from the normal to the ab plane and 1.94 at 4° from a, with a root mean square of 2.88.", "The resistivity times λ is 12.4 × 10⁻¹⁶ Ω m² along b, 21.0 normal to the ab plane and 32.7 along a, with a harmonic mean of 18.9.", "The mean plasma frequency is 2.10 eV for the majority spin and 1.98 eV for the minority spin, which add in squares. In these sums the two spins have 0.60 and 0.22 states per eV and atom, with root-mean-square velocities of 2.43 and 3.75 × 10⁵ m/s. With one relaxation time, the current's spin polarisation is 6%, in favour of the majority spin.", "The remaining notes are on the crystal's structure and ground state.", "Another structure of this formula, one from Alexandria in space group P4/nmm, lies 11 meV per atom below the crystal.", "The magnetic order is undecided, since the lowest states are too close to rank with confidence."]}, "run_times": {"this_property": ["r²SCAN single point with band energies, 3 runs (6 atoms, 800 k-points, spin-polarised): from 23 s (bands at 468 k-points) to 26 s (bands at 320 k-points) on 16 vCPUs (AMD EPYC), summing to 73 s.", "BoltzTraP2, band interpolation and Boltzmann transport, 2 runs (6 atoms, 11 bands): 6 s (168 irreducible k-points) and 7 s (468 irreducible k-points) on 4 vCPUs (AMD EPYC).", "Together these used 20 vCPU-minutes."]}}